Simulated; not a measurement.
{"formula": "TiV4Ru5", "space_group": "P4/mmm", "property": "Bader charges", "method": {"name": "r²SCAN, with Bader's analysis of the density", "program": "our DFT code", "known_error": "In our tests on over 100 crystals, our DFT code's and VASP's mean charges of an element differed by 0.01 e in the median, and by about 0.3 e at most, in perchlorates, where our DFT code's match a calculation with all the electrons."}, "notes": ["Sites are numbered by element in the order of the structure's list, and are given only where an element's atoms differ by 0.05 e or more.", "A Bader charge is not an oxidation state: in a salt it's usually smaller, and in an alloy it also counts how the atoms share the space.", "Our own script averages the atoms' charges, and gives any maximum of the density on a bond between two like atoms of a non-metal or metalloid to those atoms.", "Electrons between the atoms, as in an electride, count as an atom's unless the density has a maximum there.", "The remaining notes are on the crystal's structure and ground state.", "r²SCAN can give a metal moments that are too large, or that the real one lacks, and can choose the wrong order."], "caution": "The crystal's structure or ground state is in some doubt; see the notes after the results.", "structure": {"cell": {"a": 3.01, "c": 15.045}, "sites": [["Ti", "1a", 0, 0, 0], ["V", "2g", 0, 0, 0.2027], ["V", "2g", 0, 0, 0.4012], ["Ru", "1d", 0.5, 0.5, 0.5], ["Ru", "2h", 0.5, 0.5, 0.1023], ["Ru", "2h", 0.5, 0.5, 0.3018]], "relaxed_in": "r²SCAN", "starting_structure": "a calculated one from the Alexandria database"}, "values": {"mean_charges_e": {"Ti": 1.44, "V": 1.11, "Ru": -1.18}, "charges_of_unlike_sites_e": {"Ru1": -1.12, "Ru2": -1.26, "Ru3": -1.13}, "mean_basin_volumes_Å3": {"Ti": 8.8, "V": 9.4, "Ru": 18.0}}, "ground_state": {"method": "r²SCAN", "program": "our DFT code", "energy_above_hull_meV_per_atom": 27, "magnetic_order": "ferromagnetic", "kind_of_order_is_decided_in_this_method": false}, "notes_on_the_results": {"notes": ["The remaining notes are on the crystal's structure and ground state.", "The magnetic order is undecided, since the lowest states are too close to rank with confidence."]}, "run_times": {"this_property": ["Our DFT code, r²SCAN single point with Bader charges (10 atoms, 676 k-points, spin-polarised): 24 s on 16 vCPUs (AMD EPYC)."]}}